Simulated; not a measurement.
{"formula": "CaNi4Sn2", "space_group": "I4/mcm", "property": "optical response and colour of a metal", "method": {"name": "r²SCAN", "program": "dft", "known_error": "In our tests on 21 metals, its reflectance near 633 nm missed the measured one by 4 percentage points in the median, but by 19 to 28 in copper, TiN and AuAl₂, and in an earlier test by 38 in VN."}, "notes": ["The spectrum is that of independent particles, without local fields or spin–orbit coupling. The free electrons' damping isn't calculated, but taken as 0.1 eV. The transitions between bands are smeared by 0.1 eV, and their lifetimes, which would smooth peaks and dips, are left out.", "A reflectance is a flat surface's at normal incidence, and the colour is that of its mirror reflection in daylight. They and ε are means over polarisations. The film is free-standing and has that mean ε, and the sunlight is AM1.5G. The sphere is far smaller than the wavelength, and a value for a range is a mean over photon energy.", "The lowest plasmon is taken as the first energy at which ε₁ rises through zero with an ε₂ under 2, or under 5 if that zero is sharp. The strongest peak of energy loss can lie far higher. Over 8 eV ε₁ often grazes zero, so the plasmon can be many eV wide, and another zero could have counted. Its energy hasn't been tested against measurement."], "structure": {"cell": {"a": 7.652, "c": 7.774}, "sites": [["Ca", "4a", 0, 0, 0.25], ["Ni", "16l", 0.1388, 0.6388, 0.1645], ["Sn", "8h", 0.341, 0.841, 0]], "relaxed_in": "r²SCAN", "starting_structure": "a calculated one from the Materials Project"}, "values": {"unscreened_plasma_energy_of_free_electrons_eV": 3.52, "least_unscreened_plasma_energy_over_polarisations_eV": 3.03, "polarisation_of_plasmon_and_onset": "along c", "lowest_plasmon_eV": 14.11, "interband_onset_eV": null, "reflectance_percent": {"450 nm": 38, "550 nm": 39, "633 nm": 44, "650 nm": 47}, "permittivity_at_633_nm": {"ε1": -1.5, "ε2": 9.2}, "interband_ε2": {"0.5 eV": 69, "0.75 eV": 40, "1 eV": 30, "1.25 eV": 22, "1.5 eV": 16, "2 eV": 9.0, "3 eV": 11, "5 eV": 8.0}, "plasmonic_quality_−ε1/ε2_at_633_nm": 0.16, "colour_CIELAB": {"L*": 69, "a*": 3, "b*": 2, "C*": 3}, "sunlight_absorbed_by_an_opaque_piece_percent": 45, "daylight_through_a_10_nm_film_percent": 42, "width_of_hyperbolic_range_eV": 0.0, "absorption_of_a_small_sphere_in_water_um2_per_um3": {"400 to 700 nm": 21, "700 to 1350 nm": 7.6}, "mean_interband_ε2_from_800_to_2500_nm": 32}, "ground_state": {"method": "r²SCAN", "program": "dft", "energy_above_hull_meV_per_atom": 0, "magnetic_order": "none"}, "notes_on_the_results": {"notes": ["The free electrons' plasma energy is 3.52 eV (3.0 across c and 4.3 along c). The plasmon is given for light polarised along c, where the crystal conducts best. That polarisation's ε₁ first rises through zero at 1.95 eV, but with an ε₂ of 6.6 that is too damped to count as a plasmon. The lowest zero that is sharp, or has little loss, is the plasmon at 14.11 eV.", "Up to 8 eV, the mean ε₂ of the transitions between bands has a local peak of 11 at 3.0 eV. For light polarised along c, the ε₂ of the transitions between bands is already over 1 at 0.3 eV, the lowest energy that is looked at, so no onset is given. A clear window, in which it stays under 1 just above the plasmon, is looked for only where the plasmon lies under 5 eV.", "At 633 nm, by axis, ε is −2.3 + 11i across c and 0.12 + 6.6i along c. Depending on the polarisation, it reflects 48% across c and 35% along c, a contrast of 13 points.", "The absorption of a small sphere of it in water has no strong, clear peak between 0.5 and 5 eV, but rises to 61 μm² per μm³ by 5 eV. The sphere's plasmon needs ε₁ near −3.5 and a small ε₂.", "From 3.29 eV to 4.08 eV, ε₁ is negative for one polarisation and positive for another, and that is the widest of several such stretches. But to count as hyperbolic it has to be larger in size than ε₂ in both, and no such range is 0.05 eV wide. Within that stretch it comes nearest at 3.88 eV, where ε is 2.2 + 10i across c and −1.3 + 8.3i along c."]}, "run_times": {"this_property": ["r²SCAN single point with independent-particle optics (14 atoms, 256 k-points, 119 empty bands): 32 min on 4 vCPUs (AMD EPYC)."]}}